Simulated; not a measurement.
{"material": "amorphous Ge₃₀Te₃₆Se₃₄", "family": "selector and phase-change alloys", "design": {"base": "Ge", "second": "Se", "second_percent": 34, "third": "Te", "third_percent": 36, "fourth": null, "fourth_percent": 0}, "nominal_atomic_percent": {"Ge": 30.0, "Se": 34.0, "Te": 36.0}, "method": "One cell of this glass, which learned potentials quenched from the melt and DFT then relaxed. One cell's values scatter about the glass's. The melts were cooled under a load, which was chosen to bring six trial glasses near their measured densities. So fast a quench leaves more disorder than a real glass has, and the composition may really crystallise or unmix. VASP then calculated the cells in r²SCAN+rVV10 at one k-point, without spin. A cell counts as relaxed if no force is over 0.15 eV/Å. A learned potential proposes how the ions follow a strain or a field, and directions in which it slides are pinned. That can leave one cell's modulus a fifth too high. The moduli are Voigt's averages, an upper bound. Neighbours are counted within 0.4 Å of the sum of their covalent radii but not across four-membered rings, and their means are over the atoms. The mean bond length averages each kind of bond's median. The formation energy is from the elements' crystals and molecules, whose runs had their own cutoff and k-meshes, with no correction. The electrons' responses are plain r²SCAN's. The spectrum is of independent electrons on a finer mesh, with the empty bands raised by HSE06's shift. Tauc's line is fitted where α is 100,000 to 400,000 per cm. The index is at 1550 nm, from that spectrum alone. The index leaves out the defects' absorption, below the Tauc gap or under 0.25 eV in r²SCAN. A nearly gapless cell's index can be a fifth from the others'.", "check_against_measurements": {"summary": "Against measurements on chalcogenide films and glasses, this method's mean error, and its root-mean-square error in a change, were: density 3% low and 4% (32 cases, and 1 with no value); Young's modulus 14% low and 20% (32 cases); index 7% high and 11% (18 cases); dielectric constant κ 4% high and 24% (8 cases, and 2 with no value); Tauc gap 22% low and 29% (27 cases). Over amorphous materials of all sorts, they were 1% high and 2% for 50 bond lengths, and 1% high and 13% for 53 coordination numbers. Between like materials the Tauc gap did no better than predicting no change. There were too few cases to judge dielectric constant κ. No formation energy or thermal conductivity was compared.", "properties": {"density": {"bar": "met", "least_change_taken_as_resolved": "10%"}, "Young's modulus": {"bar": "missed, with an error in a change of 20%, against a bar of 13% and 44% for predicting no change", "least_change_taken_as_resolved": "22%"}, "refractive index": {"bar": "missed, with an error in a change of 11%, against a bar of 3.5% and 22% for predicting no change", "least_change_taken_as_resolved": "13%"}, "mean bond length": {"bar": "missed, with an error in a change of 2.7% among films, against a bar of 2% and 22% for predicting no change", "least_change_taken_as_resolved": "4%"}, "mean coordination number": {"bar": "missed, with an error in a change of 13% (15% among films), against a bar of 10% and 69% for predicting no change", "least_change_taken_as_resolved": "17%"}}, "failed": {"Tauc gap, between like materials": "an error in a change of 29%, against a bar of 9% and 24% for predicting no change"}}, "atoms_in_the_cell": {"Ge": 30, "Se": 34, "Te": 36}, "density_g_per_cm3": 4.889, "youngs_modulus_gpa": 19.138, "mean_coordination": 2.68, "mean_bond_length_angstrom": 2.555, "formation_energy_ev_per_atom": -0.053, "refractive_index": 3.544, "tauc_gap_ev": 0.799, "bulk_modulus_gpa": 14.477, "shear_modulus_gpa": 7.478, "hse06_gap_between_levels_at_gamma_ev": 0.946, "failures": ["It gave no response to a field. Its ε∞ was very uneven or far too large, as a level in the gap can make it, and is left out."], "structure_from_the_learned_potential": {"cubic_cell_side_angstrom": 14.747, "positions_angstrom": {"Ge": [[6.554, 12.659, 14.387], [14.348, 0.36, 5.167], [13.594, 0.909, 10.451], [1.912, 4.019, 9.217], [4.646, 7.824, 2.756], [1.186, 7.23, 7.594], [9.594, 0.389, 9.095], [9.927, 2.903, 0.425], [13.195, 2.133, 2.197], [9.114, 12.215, 2.786], [3.066, 4.783, 11.967], [6.119, 4.386, 2.598], [6.132, 1.761, 4.97], [4.287, 9.018, 6.213], [0.409, 9.319, 10.407], [12.465, 14.286, 8.648], [1.95, 5.745, 1.98], [2.829, 2.504, 13.076], [9.477, 6.179, 9.499], [13.214, 8.251, 13.996], [7.635, 3.126, 7.913], [0.346, 0.495, 12.414], [10.321, 1.629, 11.261], [7.56, 8.201, 7.424], [9.148, 5.447, 13.006], [14.245, 11.577, 13.036], [13.216, 5.781, 2.715], [11.242, 10.142, 1.786], [5.597, 6.342, 14.339], [9.842, 12.604, 12.112]], "Se": [[12.08, 3.801, 3.45], [12.21, 2.13, 0.041], [11.667, 7.271, 3.688], [6.474, 7.778, 1.263], [12.734, 0.145, 3.404], [13.642, 7.876, 11.634], [8.876, 2.988, 12.866], [1.345, 11.162, 11.554], [13.618, 7.547, 7.762], [6.012, 3.73, 6.309], [12.39, 2.864, 11.068], [0.483, 2.573, 13.641], [1.578, 4.932, 7.08], [10.655, 14.677, 12.968], [4.175, 4.317, 9.891], [0.833, 4.923, 11.097], [8.568, 8.361, 9.562], [10.782, 6.144, 7.515], [8.431, 11.387, 13.63], [14.592, 13.062, 8.609], [10.935, 8.749, 14.6], [5.651, 9.341, 4.285], [2.26, 8.047, 9.574], [4.914, 2.256, 3.06], [9.123, 9.832, 2.886], [5.477, 4.101, 0.215], [0.493, 5.856, 3.911], [14.466, 10.052, 0.105], [10.851, 6.003, 11.437], [7.674, 10.483, 6.67], [4.085, 5.676, 3.605], [5.312, 7.373, 7.598], [7.558, 4.753, 9.646], [11.036, 12.498, 1.38]], "Te": [[6.873, 1.186, 9.563], [4.49, 0.006, 6.016], [4.405, 11.391, 13.673], [5.101, 12.473, 11.209], [9.516, 13.296, 5.167], [8.687, 12.226, 9.795], [0.124, 12.641, 5.841], [11.139, 11.134, 8.704], [3.302, 7.06, 13.273], [2.503, 8.625, 1.451], [13.122, 9.441, 3.481], [4.054, 11.204, 7.629], [6.644, 12.926, 2.251], [11.972, 11.102, 11.727], [5.256, 10.086, 9.852], [2.729, 11.188, 2.793], [9.857, 5.502, 0.748], [1.096, 2.221, 1.868], [13.945, 5.917, 0.164], [6.252, 0.351, 13.357], [0.078, 13.663, 14.423], [14.031, 10.15, 8.129], [1.684, 1.795, 4.586], [6.147, 13.716, 7.979], [8.312, 1.041, 1.442], [1.901, 8.53, 5.444], [0.231, 12.247, 2.899], [1.055, 1.488, 8.886], [7.127, 6.921, 12.353], [8.791, 6.416, 5.969], [9.958, 2.387, 7.183], [13.259, 1.725, 7.094], [3.903, 0.799, 0.033], [8.772, 1.353, 4.195], [2.752, 0.633, 11.197], [10.166, 10.46, 6.048]]}}, "structure_relaxed_by_dft": {"cubic_cell_side_angstrom": 14.755, "positions_angstrom": {"Ge": [[6.634, 12.608, 14.445], [14.183, 0.359, 5.191], [13.534, 0.984, 10.524], [1.946, 3.916, 9.143], [4.649, 7.814, 2.726], [1.188, 7.189, 7.521], [9.488, 0.489, 9.019], [9.949, 2.905, 0.42], [13.155, 2.196, 2.183], [9.203, 12.233, 2.795], [3.54, 4.841, 11.739], [6.137, 4.365, 2.582], [6.206, 1.751, 4.924], [4.242, 9.082, 6.154], [0.386, 9.303, 10.412], [12.39, 14.206, 8.793], [1.918, 5.763, 1.895], [3.044, 2.497, 12.971], [9.422, 6.237, 9.557], [13.251, 8.294, 14.01], [7.604, 3.244, 7.831], [0.342, 0.603, 12.436], [10.315, 1.623, 11.247], [7.54, 8.237, 7.415], [9.037, 5.465, 13.046], [14.256, 11.626, 12.988], [13.194, 5.859, 2.742], [11.349, 10.153, 1.769], [5.511, 6.344, 14.423], [9.924, 12.631, 12.171]], "Se": [[12.009, 3.878, 3.407], [12.26, 2.273, 14.735], [11.647, 7.338, 3.676], [6.529, 7.726, 1.301], [12.612, 0.218, 3.392], [13.811, 7.747, 11.724], [8.855, 2.987, 12.907], [1.363, 11.139, 11.547], [13.618, 7.548, 7.664], [5.956, 3.735, 6.202], [12.341, 2.962, 11.13], [0.663, 2.639, 13.663], [1.431, 4.849, 7.048], [10.827, 14.679, 12.959], [4.249, 3.817, 9.567], [1.143, 4.89, 11.095], [8.471, 8.421, 9.581], [10.776, 6.251, 7.602], [8.542, 11.384, 13.712], [14.553, 13.032, 8.698], [10.967, 8.778, 14.578], [5.591, 9.414, 4.214], [2.243, 8.111, 9.489], [4.962, 2.188, 3.011], [9.243, 9.844, 2.895], [5.463, 4.07, 0.205], [0.461, 5.842, 3.912], [14.443, 10.146, 0.109], [10.759, 6.132, 11.535], [7.716, 10.493, 6.605], [4.094, 5.68, 3.588], [5.285, 7.397, 7.496], [7.485, 4.823, 9.631], [11.147, 12.522, 1.416]], "Te": [[6.85, 1.281, 9.484], [4.605, 14.725, 5.927], [4.502, 11.261, 13.84], [5.197, 12.322, 11.346], [9.584, 13.286, 5.197], [8.702, 12.461, 9.886], [14.705, 12.639, 5.863], [11.149, 11.158, 8.71], [3.124, 7.072, 13.709], [2.545, 8.661, 1.406], [13.242, 9.497, 3.451], [4.012, 11.271, 7.599], [6.731, 12.949, 2.303], [11.99, 11.026, 11.728], [5.249, 10.046, 9.79], [2.836, 11.277, 3.331], [9.782, 5.489, 0.784], [1.03, 2.129, 1.87], [13.954, 5.968, 0.185], [6.289, 0.249, 13.364], [0.054, 13.708, 14.397], [13.961, 10.14, 8.136], [1.497, 1.787, 4.622], [6.026, 13.667, 8.05], [8.388, 0.998, 1.445], [1.863, 8.536, 5.358], [0.25, 12.169, 2.991], [0.977, 1.423, 8.878], [6.969, 6.883, 12.369], [8.769, 6.375, 6.055], [9.929, 2.585, 7.077], [13.136, 1.653, 7.209], [3.861, 0.57, 14.669], [8.875, 1.389, 4.203], [2.671, 0.481, 11.147], [10.233, 10.474, 6.076]]}}, "run_times": ["melt and quench on a learned NEP in LAMMPS, and an anneal on PET-MAD-S 1.6, 6 runs (100 atoms): 1,313 to 1,369 s each on 4 vCPUs (AMD EPYC).", "r²SCAN+rVV10 relaxation in VASP, 6 runs (100 atoms): 339 to 1,335 s each on 16 vCPUs (AMD EPYC, Intel Xeon).", "r²SCAN response to a field in VASP, 4 runs (100 atoms): 1,326 to 4,994 s each on 16 vCPUs (AMD EPYC, Intel Xeon).", "r²SCAN+rVV10 force constants in VASP, 4 runs (100 atoms): 506 to 1,123 s each on 16 vCPUs (AMD EPYC, Intel Xeon).", "r²SCAN+rVV10 elastic constants in VASP, 6 runs (100 atoms): 893 to 1,297 s each on 16 vCPUs (AMD EPYC, Intel Xeon).", "HSE06 levels in VASP, 4 runs (100 atoms): 177 to 266 s each on 16 vCPUs (AMD EPYC).", "r²SCAN optical spectrum in VASP, 4 runs (100 atoms): 458 to 817 s each on 16 vCPUs (AMD EPYC, Intel Xeon)."]}